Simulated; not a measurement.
{"formula": "WAl6", "space_group": "Cmcm", "property": "electric field gradients and quadrupole couplings", "method": {"name": "r²SCAN", "program": "dft", "known_error": "In our tests on 74 crystals, 83 quadrupole couplings of various elements lay typically 10% from the measured ones, and within 25% four times in five, though small ones can be far off."}, "notes": ["The gradients are for atoms at rest. Vzz is the tensor's principal value of largest size. A coupling is the size of eQVzz/h, for the isotope's tabulated quadrupole moment Q (Stone, IAEA, INDC(NDS)-0833, 2021). A site's number counts its element's sites in the structure's order.", "Spin–orbit coupling is left out, which can move the gradients at and beside W. In our tests it moved some heavy elements' by next to nothing, and Bi's in Bi₂Se₃ by over half.", "We haven't compared a gradient at W with measurement, so the known error doesn't cover it."], "caution": "Some of these results are doubtful; see the notes after them.", "structure": {"cell": {"a": 7.669, "b": 6.763, "c": 9.029}, "sites": [["W", "4c", 0, 0.0484, 0.25], ["Al", "8e", 0.1735, 0, 0], ["Al", "8f", 0, 0.3763, 0.1044], ["Al", "8g", 0.18, 0.7131, 0.25]], "relaxed_in": "r²SCAN", "starting_structure": "a calculated one from the Alexandria database"}, "values": {"sites": {"W": {"Vzz_1e21_V_per_m2": -5.31, "asymmetry": 0.49}, "Al1": {"Vzz_1e21_V_per_m2": 4.25, "asymmetry": 0.73, "Vzz_axis": "at 86° to its shortest bond (to W)", "isotope": "27Al", "quadrupole_coupling_size_MHz": 15.1, "highest_NQR_line_MHz": 4.17}, "Al2": {"Vzz_1e21_V_per_m2": -3.7, "asymmetry": 0.04, "Vzz_axis": "towards a neighbouring W", "isotope": "27Al", "quadrupole_coupling_size_MHz": 13.1, "highest_NQR_line_MHz": 3.93}, "Al3": {"Vzz_1e21_V_per_m2": -4.95, "asymmetry": 0.36, "Vzz_axis": "at 16° to its shortest bond (to W)", "isotope": "27Al", "quadrupole_coupling_size_MHz": 17.6, "highest_NQR_line_MHz": 5.14}}}, "ground_state": {"method": "r²SCAN", "program": "dft", "energy_above_hull_meV_per_atom": 125, "magnetic_order": "none"}, "notes_on_the_results": {"notes": ["By Löwdin's projections, Al1's p orbital along the axis of Vzz holds 0.57 electrons, and the two across it 0.77 each on average; Al2's p orbital along the axis of Vzz holds 0.80 electrons, and the two across it 0.65 each on average; Al3's p orbital along the axis of Vzz holds 0.83 electrons, and the two across it 0.59 each on average. These counts move charge from anions to cations, so they compare only between sites with like neighbours, and to about 0.03 electron. In our tests such counts followed large changes of a gradient, but not always those of about 10%.", "At W, a coarser mesh of k-points may change the gradient by up to a quarter, or by 0.04 × 10²¹ V/m² where it is small."]}, "run_times": {"this_property": ["r²SCAN single point with electric field gradients, 2 runs (14 atoms): 6 s (400 k-points) and 9 s (800 k-points) on 16 vCPUs (AMD EPYC).", "r²SCAN single point (14 atoms, 400 k-points): 5 s on 16 vCPUs (AMD EPYC).", "Together these used 5.3 vCPU-minutes."]}}